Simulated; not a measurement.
{"formula": "CoPt12Sn3", "space_group": "P4/mmm", "property": "magnetic ground state among collinear orders", "method": {"name": "r²SCAN", "program": "dft", "known_error": "On metals of V to Ni other than oxides and halides in our tests, it told rightly whether a magnet has a net moment or is an antiferromagnet in 82 of 96, made strong magnets' net moments 14% too large on average, and gave moments to 13 of 22 that have no magnetic order. Its competing phases and elements may have used any of our builds. Put on one zero, their energies agreed within 0.13 meV per atom in nine of ten, but about one magnetic run in fifty ended in another state."}, "notes": ["The moments are spins alone, and a site's is that within a sphere whose radius is about 0.4 of its atom's shortest bond.", "A label such as Pt1 counts that element's sites, in the structure's order.", "The values with spin–orbit coupling rest on a further run, with no atom moved and the spins started along c. All the others leave it out.", "r²SCAN puts the magnetic metals Cr, Fe and Co too low in energy beside many of their compounds, so one that has been made can seem unstable, most of all where that element is among its competing phases.", "Plain r²SCAN's moments in the antiferromagnetic metals that we tested were about right where the measured ones are large, but 1 to 2 μB too high where those are about 2 μB or less. Plain r²SCAN also gives moments, small or large, to many metals that have no magnetic order."], "caution": "Some of these results are doubtful; see the notes after them.", "structure": {"cell": {"a": 3.987, "c": 15.975}, "sites": [["Co", "1a", 0, 0, 0], ["Pt", "1c", 0.5, 0.5, 0], ["Pt", "1d", 0.5, 0.5, 0.5], ["Pt", "2h", 0.5, 0.5, 0.2463], ["Pt", "4i", 0, 0.5, 0.117], ["Pt", "4i", 0, 0.5, 0.3727], ["Sn", "1b", 0, 0, 0.5], ["Sn", "2g", 0, 0, 0.2427]], "relaxed_in": "r²SCAN", "starting_structure": "a calculated one from the Alexandria database"}, "values": {"magnetic_order": "antiferromagnetic", "kind_of_order_is_decided_in_this_method": false, "net_moment_μB_per_formula_unit": 0.0, "site_moments_μB": {"Co": [2.46, -2.46], "Pt1": [0.26, -0.26], "Pt3": [0.07, -0.07], "Pt4": [0.19, -0.19]}, "with_spin_orbit": {"sizes_of_spin_moments_μB": {"Co": 2.42, "Pt": {"from": 0.0, "to": 0.21}}}, "without_it_on_the_same_k_points": {"sizes_of_spin_moments_μB": {"Co": 2.44, "Pt": {"from": 0.0, "to": 0.21}}}, "list_of_orders": [{"order": "the ground state's order (spins opposed in none of the Co–Co pairs at 3.99 Å, none at 5.64 Å and all at 15.97 Å)", "energy_meV_per_magnetic_atom": -2.6}, {"order": "parallel spins", "energy_meV_per_magnetic_atom": 0}, {"order": "spins opposed in half of the Co–Co pairs at 3.99 Å, all at 5.64 Å and all at 15.97 Å", "energy_meV_per_magnetic_atom": 16.6}, {"order": "spins opposed in half of the Co–Co pairs at 3.99 Å, all at 5.64 Å and none at 15.97 Å", "energy_meV_per_magnetic_atom": 17.0}, {"order": "spins opposed in all of the Co–Co pairs at 3.99 Å, none at 5.64 Å and all at 15.97 Å", "energy_meV_per_magnetic_atom": 32}]}, "ground_state": {"method": "r²SCAN", "program": "dft", "energy_above_hull_meV_per_atom": 11}, "notes_on_the_results": {"notes": ["By their coarse meshes of k-points, the list's energies can be several meV off.", "The magnetic order is undecided, since the lowest states are too close to rank with confidence. One of them has a net moment of 3.7 μB per formula unit, and the values are for another. Spins are parallel out to 15.95 Å, and opposed in all of the Co–Co pairs at 15.97 Å and in none at 16.44 Å. The spins form alternating (001) layers, 16.0 Å apart.", "This is the lowest state found from eight collinear starts. The list's distances and energies, per Co, are from rougher runs with fewer k-points, on the structure relaxed from parallel spins. With the full k-points, and relaxed only where that promised a gain, this state lies 1.3 meV per Co below parallel spins. Relaxing this order promised next to no gain, so its structure is the one to which the parallel start relaxed. The list leaves out further states, from +33 up."]}}